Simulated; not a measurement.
{"material": "amorphous In₀.₈La₀.₂O₁.₅ on monolayer MoTe₂", "family": "amorphous insulators on monolayer channels", "design": {"channel": "MoTe2", "host": "In", "guest": "La", "share": 0.2, "nitrogen": 0}, "what": "one cell of amorphous In₀.₈La₀.₂O₁.₅", "formula": "In35La9O66", "method": "Quenched from the melt with the learned potential PET-MAD, which also gave the vibrations, and relaxed with its cell in r²SCAN (our DFT code). The gap with vibrations is from one snapshot, so its difference from the gap at rest is noisy. A gap is at Γ. It passes over one filled level for every 20 anions, and up to as many empty ones that are spread over fewer than ten atoms. The optical permittivity is from r²SCAN in VASP.", "check_against_measurements": {"summary": "This method failed its check, against 20 barriers for holes by photoemission on MoS₂ and WS₂ of one or more layers. A change of insulator was 1.31 eV off (root mean square), where 0.5 was allowed and predicting no change gives 1.28. The values were 1.0 eV off, and the worst, one each of TiO₂ and ZnO, 2.5 eV. Three changes of channel on silica were 0.95 eV off, against 0.57. Six conduction edges by internal photoemission were from 0.4 eV too low to 1.4 eV too high. These figures are from before hydrogen was tethered to the anions in the melt. The channel's gap, which the barrier for electrons subtracts, is unchecked, as are the density, the permittivity and the bonds.", "properties": {}}, "caveats": ["By our own rule, a cell is partly crystallised if its cations' strongest Bragg peak is over half a perfect crystal's. Glassy ones have 0.15 to 0.4 of it, and some lie between.", "The hybrid's gaps of these glasses can miss those of real films by about 2 eV either way. Silica's is 9.9 eV against a measured 8.9 (Afanas'ev and Stesmans, 2000)."], "quench_ps": 13.8, "partly_crystallised": false, "density_g_cm3": 6.469, "optical_permittivity_zz": 4.258, "gap_ev": {"r2scan": 1.745, "hse06": 2.677, "dielectric_dependent_pbe0": 3.266, "dielectric_dependent_pbe0_with_vibrations": 2.998}, "cations": {"In": {"anions_around": 5.171, "median_bond_angstrom": 2.139}, "La": {"anions_around": 6.667, "median_bond_angstrom": 2.482}}, "largest_force_left_ev_angstrom": 0.02, "structure_from_learned_potential": {"lattice_angstrom": [[11.729, 0.0, 0.0], [0.0, 11.729, 0.0], [0.0, 0.0, 11.729]], "sites_fractional": [["O", 0.5117, 0.6843, 0.0203], ["In", 0.2859, 0.8912, 0.2265], ["O", 0.953, 0.9232, 0.345], ["O", 0.7032, 0.2353, 0.7305], ["In", 0.3557, 0.3281, 0.9217], ["O", 0.9156, 0.3145, 0.9559], ["In", 0.5843, 0.5062, 0.0508], ["O", 0.3009, 0.069, 0.5011], ["O", 0.3039, 0.8181, 0.39], ["In", 0.0629, 0.0005, 0.7334], ["O", 0.0091, 0.6868, 0.6363], ["La", 0.4803, 0.122, 0.4108], ["O", 0.5453, 0.3035, 0.4599], ["In", 0.5679, 0.1731, 0.8336], ["O", 0.5074, 0.4767, 0.2352], ["O", 0.0034, 0.7169, 0.8667], ["O", 0.1228, 0.1649, 0.634], ["In", 0.8623, 0.7681, 0.7059], ["In", 0.1647, 0.6471, 0.2595], ["O", 0.4281, 0.8448, 0.5898], ["O", 0.6412, 0.9052, 0.0201], ["In", 0.2934, 0.9283, 0.8923], ["In", 0.6434, 0.7824, 0.1455], ["O", 0.4584, 0.9588, 0.2739], ["In", 0.6747, 0.5678, 0.7614], ["O", 0.1035, 0.8011, 0.1759], ["O", 0.1025, 0.4803, 0.7149], ["O", 0.6665, 0.0072, 0.7788], ["In", 0.3383, 0.6294, 0.007], ["In", 0.4184, 0.658, 0.632], ["O", 0.2456, 0.7011, 0.6469], ["O", 0.206, 0.5329, 0.9288], ["La", 0.0584, 0.2872, 0.7821], ["O", 0.9545, 0.5879, 0.0921], ["O", 0.8968, 0.8289, 0.0438], ["In", 0.9355, 0.5199, 0.6556], ["O", 0.2449, 0.232, 0.8222], ["La", 0.062, 0.4348, 0.0377], ["O", 0.6454, 0.1756, 0.2662], ["In", 0.9063, 0.802, 0.2184], ["O", 0.46, 0.9182, 0.8337], ["In", 0.007, 0.0609, 0.2441], ["In", 0.9964, 0.7945, 0.4825], ["O", 0.787, 0.6255, 0.6315], ["O", 0.795, 0.1093, 0.5155], ["O", 0.5747, 0.73, 0.2938], ["O", 0.2937, 0.5431, 0.3601], ["In", 0.8274, 0.5167, 0.2067], ["In", 0.773, 0.9607, 0.4163], ["O", 0.6453, 0.45, 0.893], ["O", 0.5288, 0.6689, 0.7655], ["O", 0.0851, 0.9273, 0.5619], ["O", 0.3201, 0.6963, 0.1775], ["In", 0.8552, 0.6551, 0.9604], ["La", 0.1833, 0.5197, 0.5258], ["O", 0.9014, 0.0926, 0.1116], ["O", 0.3653, 0.4869, 0.6081], ["O", 0.4706, 0.3196, 0.7848], ["O", 0.821, 0.8189, 0.5183], ["O", 0.7447, 0.8952, 0.2494], ["O", 0.4457, 0.174, 0.9766], ["O", 0.4017, 0.1963, 0.2305], ["La", 0.317, 0.379, 0.2388], ["In", 0.077, 0.8142, 0.9972], ["O", 0.7411, 0.7397, 0.8448], ["O", 0.6532, 0.4582, 0.6148], ["In", 0.1476, 0.6425, 0.7895], ["In", 0.2539, 0.876, 0.5611], ["In", 0.6171, 0.3483, 0.2911], ["O", 0.3297, 0.9693, 0.065], ["O", 0.7224, 0.6277, 0.0928], ["O", 0.1987, 0.3187, 0.4046], ["O", 0.9259, 0.3592, 0.1977], ["O", 0.6006, 0.9613, 0.4874], ["O", 0.477, 0.1271, 0.6585], ["In", 0.4369, 0.6225, 0.3106], ["In", 0.8026, 0.0848, 0.6882], ["In", 0.8152, 0.2496, 0.097], ["La", 0.7103, 0.6346, 0.4503], ["O", 0.7043, 0.3903, 0.132], ["O", 0.1303, 0.4748, 0.2197], ["O", 0.8539, 0.6628, 0.3099], ["La", 0.8258, 0.9946, 0.9453], ["O", 0.2219, 0.2915, 0.0648], ["O", 0.7442, 0.4505, 0.3657], ["O", 0.1093, 0.9675, 0.913], ["O", 0.9402, 0.128, 0.7959], ["O", 0.8551, 0.526, 0.8293], ["In", 0.3018, 0.1403, 0.6816], ["In", 0.5725, 0.7955, 0.8894], ["In", 0.5337, 0.959, 0.6695], ["In", 0.499, 0.3745, 0.6209], ["O", 0.0946, 0.6702, 0.4144], ["O", 0.4085, 0.4594, 0.0305], ["O", 0.0018, 0.1842, 0.3706], ["O", 0.8947, 0.9302, 0.7464], ["O", 0.6996, 0.1581, 0.9827], ["O", 0.2419, 0.7586, 0.9211], ["In", 0.0316, 0.3632, 0.34], ["In", 0.7868, 0.3518, 0.8403], ["O", 0.8894, 0.3486, 0.6841], ["O", 0.2472, 0.9741, 0.7249], ["In", 0.2822, 0.1339, 0.1072], ["La", 0.555, 0.0731, 0.1182], ["In", 0.1513, 0.15, 0.4573], ["In", 0.4876, 0.8422, 0.4131], ["O", 0.5087, 0.6606, 0.4788], ["La", 0.779, 0.3172, 0.5243], ["O", 0.184, 0.051, 0.2412], ["O", 0.9705, 0.4379, 0.4875]]}, "structure_after_r2scan": {"lattice_angstrom": [[12.048, 0.211, 0.367], [0.211, 11.598, -0.014], [0.367, -0.014, 11.633]], "sites_fractional": [["O", 0.5158, 0.6849, 0.0129], ["In", 0.3071, 0.8949, 0.2194], ["O", 0.9444, 0.9123, 0.3501], ["O", 0.7116, 0.2336, 0.7351], ["In", 0.3487, 0.3455, 0.9132], ["O", 0.9352, 0.323, 0.9608], ["In", 0.5901, 0.5079, 0.0574], ["O", 0.3023, 0.0634, 0.4944], ["O", 0.3132, 0.8157, 0.3835], ["In", 0.0565, 0.9919, 0.7289], ["O", 0.9882, 0.6985, 0.6535], ["La", 0.475, 0.1267, 0.3991], ["O", 0.4951, 0.3211, 0.4363], ["In", 0.5544, 0.1896, 0.8009], ["O", 0.5147, 0.4816, 0.2328], ["O", 0.0331, 0.6487, 0.9086], ["O", 0.126, 0.1692, 0.6279], ["In", 0.8272, 0.7727, 0.7008], ["In", 0.1713, 0.6576, 0.2654], ["O", 0.4227, 0.8496, 0.5831], ["O", 0.6393, 0.9168, 0.0182], ["In", 0.2813, 0.9207, 0.884], ["In", 0.6462, 0.7951, 0.146], ["O", 0.4664, 0.9587, 0.2586], ["In", 0.6667, 0.5488, 0.7651], ["O", 0.0876, 0.7935, 0.1774], ["O", 0.1014, 0.4771, 0.7155], ["O", 0.6517, 0.0045, 0.7643], ["In", 0.3526, 0.6275, 0.0031], ["In", 0.4146, 0.6691, 0.6385], ["O", 0.2412, 0.7106, 0.649], ["O", 0.2431, 0.5103, 0.9151], ["La", 0.06, 0.2821, 0.7851], ["O", 0.9413, 0.5955, 0.1103], ["O", 0.8962, 0.8199, 0.0387], ["In", 0.936, 0.5253, 0.6739], ["O", 0.2466, 0.2305, 0.8246], ["La", 0.0675, 0.4577, 0.0377], ["O", 0.6345, 0.1755, 0.2677], ["In", 0.9051, 0.7841, 0.2194], ["O", 0.4484, 0.9111, 0.8261], ["In", 0.0146, 0.0471, 0.2579], ["In", 0.9871, 0.7971, 0.4939], ["O", 0.7813, 0.6117, 0.6357], ["O", 0.7946, 0.1074, 0.5159], ["O", 0.5736, 0.7299, 0.2913], ["O", 0.2952, 0.5472, 0.356], ["In", 0.8208, 0.5151, 0.2167], ["In", 0.7676, 0.9611, 0.4132], ["O", 0.6401, 0.4319, 0.8991], ["O", 0.5395, 0.6766, 0.7524], ["O", 0.0831, 0.9294, 0.556], ["O", 0.322, 0.7058, 0.1729], ["In", 0.8515, 0.6513, 0.9643], ["La", 0.1826, 0.5156, 0.5228], ["O", 0.9245, 0.0893, 0.1213], ["O", 0.35, 0.5035, 0.6169], ["O", 0.4622, 0.3411, 0.7682], ["O", 0.8074, 0.8228, 0.5264], ["O", 0.7517, 0.8914, 0.2466], ["O", 0.4609, 0.1901, 0.9591], ["O", 0.3989, 0.1928, 0.2157], ["La", 0.3265, 0.3849, 0.2295], ["In", 0.0758, 0.7934, 0.9992], ["O", 0.7362, 0.7392, 0.8541], ["O", 0.6451, 0.4503, 0.607], ["In", 0.1696, 0.6243, 0.7922], ["In", 0.2508, 0.8771, 0.553], ["In", 0.619, 0.3519, 0.2978], ["O", 0.3131, 0.9734, 0.0526], ["O", 0.7183, 0.6292, 0.0987], ["O", 0.2008, 0.3214, 0.3978], ["O", 0.9374, 0.365, 0.2033], ["O", 0.5955, 0.9652, 0.4785], ["O", 0.4679, 0.131, 0.6487], ["In", 0.4363, 0.6281, 0.3125], ["In", 0.7991, 0.0744, 0.6907], ["In", 0.843, 0.2522, 0.1079], ["La", 0.6995, 0.6275, 0.4637], ["O", 0.7173, 0.3888, 0.1386], ["O", 0.1365, 0.4872, 0.217], ["O", 0.8428, 0.6573, 0.3261], ["La", 0.8474, 0.9979, 0.9566], ["O", 0.2249, 0.3001, 0.0668], ["O", 0.7423, 0.4397, 0.3755], ["O", 0.0931, 0.9447, 0.9052], ["O", 0.9375, 0.1249, 0.7929], ["O", 0.8391, 0.5217, 0.8408], ["In", 0.2948, 0.1389, 0.6756], ["In", 0.5728, 0.8062, 0.8878], ["In", 0.5263, 0.9586, 0.6617], ["In", 0.4855, 0.3925, 0.6007], ["O", 0.0969, 0.6756, 0.425], ["O", 0.4174, 0.4584, 0.0389], ["O", 0.0088, 0.1862, 0.3731], ["O", 0.8892, 0.9246, 0.7522], ["O", 0.7374, 0.1738, 0.9901], ["O", 0.2464, 0.7473, 0.9204], ["In", 0.0404, 0.3681, 0.3378], ["In", 0.7902, 0.3333, 0.8622], ["O", 0.8926, 0.35, 0.6978], ["O", 0.2386, 0.9737, 0.7203], ["In", 0.2747, 0.138, 0.109], ["La", 0.564, 0.0994, 0.0984], ["In", 0.1578, 0.15, 0.4485], ["In", 0.4896, 0.8473, 0.4069], ["O", 0.5027, 0.6522, 0.4787], ["La", 0.804, 0.3173, 0.5343], ["O", 0.1892, 0.0469, 0.2538], ["O", 0.9751, 0.4369, 0.4938]]}, "run_times": ["r²SCAN and HSE06 on the channel in our DFT code, 2 runs (3 to 12 atoms): 17 to 235 s each on 16 vCPUs (AMD EPYC, Intel Xeon).", "melt, quench and vibrations of the glass with PET-MAD, 6 runs (110 atoms): 834 to 1,153 s each on 4 vCPUs (Intel Xeon).", "r²SCAN relaxation of the glass in our DFT code, 6 runs (110 atoms): 163 to 472 s each on 16 vCPUs (AMD EPYC, Intel Xeon).", "levels of the glass in our DFT code, once with HSE06 and twice with dielectric-dependent PBE0, 6 runs (110 atoms): 335 to 518 s each on 16 vCPUs (AMD EPYC).", "melt and quench of the film with PET-MAD, 16 runs (162 atoms): 1,438 to 3,337 s each on 4 vCPUs (AMD EPYC, Intel Xeon).", "relaxation of the sheet on the film with PET-MAD and D3, 16 runs (198 atoms): 345 to 1,039 s each on 4 vCPUs (AMD EPYC, Intel Xeon).", "r²SCAN+rVV10 relaxation of the stack in our DFT code, 16 runs (198 atoms): 108 to 291 s each on 16 vCPUs (AMD EPYC, Intel Xeon)."]}